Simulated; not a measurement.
{"formula": "IrSi", "space_group": "Pnma", "property": "relaxed structure and ground state", "method": {"name": "RPBE", "program": "dft", "in_general": "The crystal is relaxed with density functional theory in a plane-wave PAW code, using RPBE, a GGA functional, with spin. DFT starts from a learned potential's guess (PET-MAD or PET-OMat) where that lies near the starting structure, and from the starting structure too where the guess goes far. A few collinear magnetic orders are tried wherever a moment survives, and the relaxation keeps the starting symmetry unless such an order lowers it. All this is at 0 K, for perfectly ordered crystals, without zero-point energy, spin–orbit coupling, a Hubbard U or long-range dispersion forces."}, "structure": {"cell": {"a": 5.596, "b": 3.289, "c": 6.338}, "sites": [["Ir", "4c", 0.0013, 0.25, 0.2055], ["Si", "4c", 0.1819, 0.25, 0.5631]], "relaxed_in": "RPBE", "starting_structure": "a measured one from the Crystallography Open Database", "before_relaxation": {"space_group": "Pnma", "cell": {"a": 5.558, "b": 3.211, "c": 6.273}, "sites": [["Ir", "4c", 0.005, 0.25, 0.2], ["Si", "4c", 0.19, 0.25, 0.57]]}}, "values": {"volume_Å3_per_atom": 14.58, "density_g_per_cm3": 12.55, "formation_energy_eV_per_atom": -0.664, "band_gap_eV": 0.0, "magnetic_order": "none"}, "measured": ["Measured at an unlisted temperature: a = 5.558 Å, b = 3.211 Å and c = 6.273 Å (Korst et al., Journal of Physical Chemistry 61, 1541, 1957; COD 1527672). The relaxed volume is 4.2% larger. In the measured cell, the relaxed fractional coordinates put every atom within 0.07 Å of its measured place."], "notes_on_the_results": {"notes": ["Relaxed IrSi: space group Pnma, 8 atoms in the primitive cell, 14.58 Å³ per atom, 12.55 g/cm³", "Neighbours: Ir has 6 Si at 2.43 to 2.58 Å and 4 Ir (2 at 2.85 and 2 at 3.08 Å). Si has 6 Ir at 2.43 to 2.58 Å and 2 Si at 2.74 Å.", "Formation energy: −0.664 eV per atom, from fcc Ir (space group Fm-3m) and Si (space group Fd-3m).", "Magnetism: no moments. No lower state came from starting with parallel spins.", "Band gap (RPBE): none, so it is a metal. The density of states at the Fermi level, averaged over about 0.1 eV, is 0.40 per eV per atom."]}, "run_times": {"this_calculation": ["RPBE single point, 5 runs (8 atoms): from 5 s (280 k-points, light settings) to 11 s (756 k-points) on 4 vCPUs (AMD EPYC), summing to 38 s.", "RPBE relaxation (8 atoms, 320 k-points, 9 steps): 17 s on 4 vCPUs (AMD EPYC).", "RPBE single point with band energies (8 atoms, 400 k-points, bands at 325 k-points): 14 s on 4 vCPUs (AMD EPYC).", "Together these used 4.6 vCPU-minutes."]}}